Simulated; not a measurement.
{"series": "Fluorite oxides with 1 uncompensated anion vacancy, in a cell of 32 formula units, as a (111) film at -2% strain", "what_changes": "the host", "about": "These values are gathered from the members' own records, and the series may have further members that aren't given here. A pair of members is compared in the methods that have both. The methods disagree on it if two put it in opposite orders, each by more than any stated margin, and it's otherwise too close to tell if one is within that margin. Signs are counted likewise. A percentage is null where the mean size is within the margin. Agreement between methods doesn't show that they're right.", "quantities": [{"quantity": "the monoclinic (P2₁/c) phase's energy over that of the polar phase in the film's named orientation, in meV per formula unit"}, {"quantity": "the tetragonal (P4₂/nmc) phase's energy over that of the polar phase in the film's named orientation, in meV per formula unit"}, {"quantity": "the best-oriented polar phase's energy over that of the polar phase in the film's named orientation, in meV per formula unit"}, {"quantity": "the polar phase's gap, in eV", "methods_and_checks": ["DFT, from structures that the learned potential PET-MAD proposed. Each semilocal functional has its own relaxations, and any other method is a single point on those of r²SCAN+rVV10. A film is a bulk cell, strained from its own composition's stress-free polar phase. The gap counts a defect's level. The nearest checks against measurements follow. The HSE06 gap, against a film of Hf0.5Zr0.5O2: 6% too high on 1 value (mark 10%). This met our marks."], "members": [{"member": "Hf0.5Zr0.5O2"}, {"member": "HfO2"}, {"member": "ZrO2"}], "agreement": {"margin": 0.03, "all methods": {"on_each_member's_sign": {"agree": 3, "disagree": 0}, "on_each_pair's_order": {"agree": 3, "disagree": 0}}}}, {"quantity": "the barrier to uniform reversal by the tetragonal structure, in meV per formula unit"}, {"quantity": "the barrier to uniform reversal across the cation planes, in meV per formula unit"}, {"quantity": "the barrier on the lowest free path found, in meV per formula unit"}, {"quantity": "the polarisation that reverses by the tetragonal structure, in μC/cm²", "methods_and_checks": ["DFT, from structures that the learned potential PET-MAD proposed. Each semilocal functional has its own relaxations, and any other method is a single point on those of r²SCAN+rVV10. A film is a bulk cell, strained from its own composition's stress-free polar phase. The nearest checks against measurements follow, for r²SCAN+rVV10. The polarisation by the tetragonal route, against spontaneous ones inferred from Y-doped HfO2 films: 12% off on 3 values (mark 20%). This met our marks. That polarisation, against √3 times the remanent one of (111) HfO2 films with Ce, Y or Zr: 2.1 times as large on 5 values (mark 20%); the changes are 46% off; 2 of 2 go the right way. This missed our marks. A remanent value counts only the part of a film that is polar and switches."], "members": [{"member": "Hf0.5Zr0.5O2"}, {"member": "HfO2"}, {"member": "ZrO2"}], "agreement": {"margin": 0.3, "all methods": {"on_each_member's_sign": {"agree": 3, "disagree": 0}, "on_each_pair's_order": {"agree": 0, "disagree": 0, "too_close_to_tell": 3}}}}, {"quantity": "the polarisation that reverses across the cation planes, in μC/cm²", "methods_and_checks": ["DFT, from structures that the learned potential PET-MAD proposed. Each semilocal functional has its own relaxations, and any other method is a single point on those of r²SCAN+rVV10. A film is a bulk cell, strained from its own composition's stress-free polar phase. The nearest checks against measurements follow, for r²SCAN+rVV10. The polarisation by the tetragonal route, against spontaneous ones inferred from Y-doped HfO2 films: 12% off on 3 values (mark 20%). This met our marks. That polarisation, against √3 times the remanent one of (111) HfO2 films with Ce, Y or Zr: 2.1 times as large on 5 values (mark 20%); the changes are 46% off; 2 of 2 go the right way. This missed our marks. A remanent value counts only the part of a film that is polar and switches."], "members": [{"member": "Hf0.5Zr0.5O2"}, {"member": "HfO2"}, {"member": "ZrO2"}], "agreement": {"margin": 0.3, "all methods": {"on_each_member's_sign": {"agree": 3, "disagree": 0}, "on_each_pair's_order": {"agree": 3, "disagree": 0}}}}]}